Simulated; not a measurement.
{"material": "amorphous SiO₂/largely crystalline HfO₂ with an oxide layer of 75% Rb and 25% Ti", "family": "dipole layers between amorphous silica and largely crystalline hafnia", "design": {"dopant": "Ti", "codopant": "Rb", "share": 75}, "added_cations_1e14_per_cm2": {"Rb": 5.44, "Ti": 1.81}, "method": "Learned potentials made this structure. NEP89 quenched the two films, and PET-MAD relaxed them, and then, with every mass set to 25 u, melted the middle of the stack at 5000 K, held it at 3200 K for 4.5 ps, cooled it to 1400 K in 9 ps and then to 100 K, and relaxed it. r²SCAN at 500 eV (PAW, Γ point, dipole correction) then relaxed it for up to 12 steps, towards 0.12 eV/Å. Atoms tagged 0 stayed where the potentials put them, and those tagged 2 moved as one body. The undoped stacks' and crystalline oxides' values were calculated beforehand in the DFT code, with the same PAW files. A threshold shift is the vacuum step of a blank, which is the same stack with a layer of HfO₂, less this stack's.", "check_against_measurements": "This method missed its check: for six elements, differences between mean shifts were 0.32 V off, where 0.25 was allowed and predicting no change gives 0.44. That supports a large change's direction, and not its size. The other quantities are unchecked. No measured shift was compared for Rb. Measured with Ti alone, in other stacks: about +0.25 V for 1 nm of its oxide (Maeng et al., Applied Physics Letters 96, 082905, 2010).", "limits": "There is no silicon channel, gate metal or fixed charge, and the layer was put at the interface by hand. The potentials have no explicit long-range electrostatics. PET-MAD's energies favour large dipoles more than r²SCAN's do, so it probably exaggerates differences between layers. The slab's free faces can set its gap. The melt's height is fixed by an assumed volume for each oxide, which the added thickness mostly repeats.", "note": "This is one small glass. Its step scatters from glass to glass by 0.6 to 1.2 V, depending on the layer, so only the mean of many is a prediction. A state's shares are as the DFT code divides it among the atoms, and another division would give other shares.", "zero_of_the_shifts": "The blank only adds HfO₂ to HfO₂, which should shift nothing, yet its vacuum step lies 0.26 ± 0.05 V from that of the stack with no layer, for an unknown cause. So the zero of these shifts is unsure by about that much, and those from the blank were mostly more negative than the measured ones.", "threshold_shift_of_all_cells_V": {"mean": -1.564, "standard_error": 0.106, "cells": 126, "mean_from_the_stack_with_no_layer": -1.302}, "r2SCAN": {"vacuum_step_hafnia_less_silica_eV": -0.985, "slab_gap_eV": 3.687, "highest_filled_state_shares": {"O": 0.94, "Si": 0.03, "Hf": 0.0, "Rb": 0.02, "Ti": 0.01}, "lowest_empty_state_shares": {"O": 0.25, "Si": 0.0, "Hf": 0.09, "Rb": 0.0, "Ti": 0.65}, "threshold_shift_V": -1.401, "largest_force_left_eV_per_angstrom": 0.871, "dopants": {"Rb": {"effective_coordination_number": 6.89, "oxygen_bond_angstrom": 2.99, "share_of_its_oxygens_on_Si": 0.75, "share_of_its_oxygens_on_Hf": 0.36}, "Ti": {"effective_coordination_number": 4.1, "oxygen_bond_angstrom": 1.853, "share_of_its_oxygens_on_Si": 0.38, "share_of_its_oxygens_on_Hf": 0.5}}, "Si_O_Si_bridges": 43, "oxygens_on_one_Si": 11, "O_O_bonds": 0}, "structure_from_the_learned_potentials": {"cell_angstrom": [10.5, 10.5, 29.0], "elements": "O Si Si Si O O O Si O O O Si Si O Si O Si Si Si O Si O O Si O O O Si Si O O O O O Si O O Si O O Si O O O O Si O O Si O O O O Si O Si O O O Si Si O O Si O O O O O O O O Hf O O Hf O O O O Hf O O Hf Hf O Hf O O O Hf O Hf O O O O O Hf O Hf O O O Hf O O Hf O O Hf Hf O O Hf O O O O Hf Hf O O O O Hf O Hf O O Hf O O O Hf O O O Hf O Hf O O Hf Rb Rb Rb Ti O O O Rb O Rb O Rb Ti O O", "tags": "111000111110010001101110010110011100010110000011001010110000011100100001212122111212211222111112212121112212111121222211221111222212112222221121111111111111111", "positions_angstrom": [[4.797, 4.457, 12.351], [4.743, 3.317, 11.261], [6.388, 7.455, 9.103], [1.159, 3.825, 5.897], [6.919, 7.622, 5.912], [6.469, 1.469, 6.134], [10.287, 4.28, 9.884], [0.687, 8.023, 11.608], [9.378, 2.766, 11.876], [7.866, 0.707, 11.046], [5.309, 8.422, 9.831], [8.874, 3.632, 6.222], [10.361, 4.846, 8.398], [6.755, 7.423, 15.72], [3.841, 4.795, 5.701], [1.033, 4.197, 7.484], [7.846, 0.888, 6.811], [7.085, 1.537, 9.825], [4.7, 9.951, 9.822], [4.77, 3.497, 5.302], [8.202, 6.706, 11.524], [10.358, 0.939, 10.295], [0.738, 8.582, 13.159], [8.081, 8.376, 6.796], [1.217, 0.791, 8.134], [9.56, 7.582, 11.32], [1.856, 8.238, 7.314], [5.459, 0.381, 15.111], [0.645, 10.333, 9.443], [8.982, 2.022, 6.516], [10.392, 9.069, 8.766], [8.506, 5.088, 11.58], [8.746, 8.713, 14.668], [7.405, 7.215, 12.878], [2.26, 1.358, 7.031], [3.602, 4.779, 7.3], [3.718, 9.927, 8.524], [8.945, 3.778, 10.672], [2.317, 4.683, 5.108], [8.114, 2.92, 9.598], [3.722, 0.648, 12.468], [7.567, 8.204, 8.356], [1.594, 2.268, 5.882], [10.159, 4.002, 5.271], [4.715, 6.122, 5.379], [6.066, 3.047, 6.185], [3.724, 2.119, 11.819], [5.67, 0.658, 9.581], [0.318, 7.854, 7.79], [0.245, 6.421, 8.563], [1.251, 9.348, 10.679], [8.157, 9.908, 6.255], [6.152, 2.628, 10.887], [4.162, 3.597, 8.242], [1.628, 6.769, 11.573], [7.87, 7.407, 14.473], [7.372, 3.883, 5.66], [3.384, 2.216, 7.843], [7.768, 0.681, 8.397], [3.17, 9.232, 7.148], [5.41, 7.195, 6.389], [4.062, 3.902, 9.811], [7.081, 6.681, 10.325], [9.325, 1.155, 11.528], [5.585, 6.609, 7.904], [2.811, 0.039, 6.254], [3.973, 10.04, 11.28], [9.612, 7.793, 6.669], [8.996, 4.578, 7.545], [4.389, 8.449, 6.457], [5.712, 3.369, 7.757], [2.349, 0.413, 13.274], [4.288, 10.46, 23.463], [1.806, 8.69, 20.224], [5.76, 10.462, 22.078], [1.313, 0.008, 19.588], [2.995, 8.718, 23.835], [8.28, 6.96, 21.884], [0.296, 10.208, 15.469], [5.822, 10.34, 18.587], [7.924, 10.394, 19.474], [8.283, 3.461, 21.885], [9.154, 6.683, 18.01], [4.288, 3.461, 23.466], [6.872, 5.214, 22.37], [7.675, 4.01, 18.111], [2.753, 3.586, 19.604], [5.755, 6.962, 22.076], [0.189, 1.711, 23.886], [0.188, 8.712, 23.888], [4.404, 0.95, 17.829], [7.902, 9.494, 17.525], [8.559, 3.451, 19.817], [1.849, 1.813, 20.248], [4.07, 5.272, 19.385], [3.034, 10.462, 21.877], [5.436, 8.71, 23.891], [2.572, 0.249, 18.064], [9.54, 3.461, 23.466], [7.324, 8.611, 20.169], [1.621, 5.216, 22.364], [10.204, 3.104, 18.899], [1.82, 3.835, 17.881], [5.943, 4.805, 16.518], [1.625, 1.713, 22.363], [0.504, 6.964, 22.073], [6.624, 6.613, 18.232], [6.875, 1.711, 22.371], [7.415, 1.732, 20.128], [9.239, 1.637, 16.64], [5.969, 8.484, 17.478], [8.063, 6.717, 19.745], [5.76, 3.462, 22.079], [4.251, 7.962, 18.371], [1.624, 8.714, 22.362], [0.509, 10.463, 22.072], [0.186, 5.213, 23.889], [5.433, 5.212, 23.892], [1.597, 6.772, 18.154], [5.714, 4.58, 18.44], [9.538, 6.962, 23.466], [8.286, 10.455, 21.885], [6.908, 5.085, 20.256], [9.894, 10.436, 19.239], [9.872, 4.622, 16.695], [8.749, 10.351, 15.915], [3.032, 3.464, 21.882], [9.542, 10.459, 23.465], [8.246, 5.214, 23.839], [8.249, 1.714, 23.84], [0.286, 5.292, 18.484], [2.992, 5.217, 23.835], [4.958, 9.616, 16.057], [9.508, 5.32, 20.095], [6.873, 8.712, 22.369], [3.028, 6.971, 21.88], [0.507, 3.464, 22.073], [2.996, 1.714, 23.834], [4.285, 6.963, 23.464], [5.436, 1.711, 23.892], [2.934, 7.026, 19.558], [4.534, 2.774, 18.695], [8.246, 8.711, 23.842], [7.93, 5.606, 16.698], [7.074, 3.291, 13.75], [2.266, 8.422, 16.164], [3.018, 6.462, 9.468], [0.688, 10.282, 13.751], [1.007, 2.758, 15.348], [7.054, 0.517, 15.053], [1.682, 5.214, 20.225], [0.356, 4.848, 13.463], [9.737, 0.496, 12.928], [3.518, 3.838, 15.09], [8.542, 5.948, 14.796], [4.455, 7.172, 12.568], [0.103, 2.875, 16.781], [4.806, 1.607, 15.986], [4.902, 0.4, 13.585]]}, "structure_after_r2SCAN": {"cell_angstrom": [10.5, 10.5, 29.0], "elements": "O Si Si Si O O O Si O O O Si Si O Si O Si Si Si O Si O O Si O O O Si Si O O O O O Si O O Si O O Si O O O O Si O O Si O O O O Si O Si O O O Si Si O O Si O O O O O O O O Hf O O Hf O O O O Hf O O Hf Hf O Hf O O O Hf O Hf O O O O O Hf O Hf O O O Hf O O Hf O O Hf Hf O O Hf O O O O Hf Hf O O O O Hf O Hf O O Hf O O O Hf O O O Hf O Hf O O Hf Rb Rb Rb Ti O O O Rb O Rb O Rb Ti O O", "tags": "111000111110010001101110010110011100010110000011001010110000011100100001212122111212211222111112212121112212111121222211221111222212112222221121111111111111111", "positions_angstrom": [[4.868, 4.393, 12.309], [4.798, 3.267, 11.21], [6.42, 7.406, 9.088], [1.159, 3.825, 5.897], [6.919, 7.622, 5.912], [6.469, 1.469, 6.134], [10.406, 4.211, 9.853], [0.84, 8.124, 11.643], [9.507, 2.72, 11.849], [7.952, 0.693, 11.089], [5.323, 8.331, 9.841], [8.874, 3.632, 6.222], [10.361, 4.846, 8.398], [6.892, 7.116, 15.388], [3.841, 4.795, 5.701], [1.033, 4.197, 7.484], [7.846, 0.888, 6.811], [7.157, 1.475, 9.835], [4.727, 9.869, 9.8], [4.77, 3.497, 5.302], [8.378, 6.661, 11.373], [10.501, 0.762, 10.466], [0.801, 9.029, 12.97], [8.081, 8.376, 6.796], [1.217, 0.791, 8.134], [9.743, 7.535, 11.232], [1.856, 8.238, 7.314], [5.718, 0.026, 14.804], [0.736, 10.271, 9.436], [8.982, 2.022, 6.516], [10.392, 9.069, 8.766], [8.647, 5.046, 11.471], [9.104, 8.255, 14.53], [7.548, 7.164, 12.688], [2.26, 1.358, 7.031], [3.602, 4.779, 7.3], [3.718, 9.927, 8.524], [9.063, 3.702, 10.633], [2.317, 4.683, 5.108], [8.222, 2.839, 9.589], [3.904, 0.529, 12.401], [7.567, 8.204, 8.356], [1.594, 2.268, 5.882], [10.159, 4.002, 5.271], [4.715, 6.122, 5.379], [6.066, 3.047, 6.185], [3.851, 2.027, 11.8], [5.758, 0.53, 9.665], [0.318, 7.854, 7.79], [0.245, 6.421, 8.563], [1.476, 9.177, 10.464], [8.157, 9.908, 6.255], [6.201, 2.611, 10.773], [4.162, 3.597, 8.242], [1.784, 6.87, 11.862], [8.074, 7.101, 14.237], [7.372, 3.883, 5.66], [3.384, 2.216, 7.843], [7.768, 0.681, 8.397], [3.17, 9.232, 7.148], [5.41, 7.195, 6.389], [4.054, 3.873, 9.815], [7.212, 6.603, 10.217], [9.412, 1.081, 11.633], [5.585, 6.609, 7.904], [2.811, 0.039, 6.254], [3.92, 9.946, 11.199], [9.612, 7.793, 6.669], [8.996, 4.578, 7.545], [4.389, 8.449, 6.457], [5.712, 3.369, 7.757], [2.732, 0.331, 13.457], [4.47, 9.971, 22.991], [1.956, 8.204, 19.751], [5.943, 9.972, 21.606], [1.49, -0.467, 19.115], [3.178, 8.228, 23.363], [8.463, 6.47, 21.411], [0.535, 10.035, 15.488], [6.005, 9.899, 18.261], [8.102, 9.933, 19.098], [8.466, 2.971, 21.412], [9.345, 6.203, 17.569], [4.47, 2.971, 22.993], [7.054, 4.724, 21.897], [7.852, 3.558, 17.659], [2.916, 3.099, 19.126], [5.938, 6.472, 21.603], [0.371, 1.221, 23.414], [0.371, 8.222, 23.416], [4.608, 0.472, 17.438], [8.082, 9.049, 17.187], [8.745, 2.98, 19.35], [2.017, 1.337, 19.781], [4.227, 4.813, 18.917], [3.217, 9.972, 21.405], [5.618, 8.22, 23.419], [2.783, -0.237, 17.633], [9.722, 2.971, 22.994], [7.478, 8.117, 19.717], [1.804, 4.726, 21.892], [10.397, 2.633, 18.414], [1.991, 3.35, 17.383], [6.088, 4.391, 16.103], [1.808, 1.223, 21.89], [0.686, 6.474, 21.601], [6.805, 6.158, 17.821], [7.058, 1.221, 21.899], [7.586, 1.286, 19.682], [9.172, 1.365, 16.299], [6.155, 8.057, 17.142], [8.251, 6.238, 19.298], [5.942, 2.972, 21.606], [4.42, 7.526, 17.965], [1.807, 8.224, 21.889], [0.691, 9.973, 21.6], [0.369, 4.723, 23.416], [5.616, 4.723, 23.419], [1.802, 6.284, 17.637], [5.867, 4.094, 18.012], [9.72, 6.472, 22.993], [8.468, 9.965, 21.413], [7.095, 4.589, 19.795], [10.067, 10.018, 18.783], [10.064, 4.141, 16.202], [8.987, 9.923, 15.626], [3.215, 2.974, 21.409], [9.725, 9.969, 22.992], [8.429, 4.724, 23.367], [8.431, 1.224, 23.368], [0.482, 4.832, 18.014], [3.175, 4.728, 23.362], [5.122, 9.279, 15.727], [9.695, 4.825, 19.631], [7.056, 8.222, 21.896], [3.211, 6.481, 21.407], [0.69, 2.974, 21.601], [3.179, 1.224, 23.362], [4.467, 6.474, 22.992], [5.619, 1.221, 23.419], [3.096, 6.557, 19.082], [4.695, 2.314, 18.293], [8.429, 8.221, 23.369], [8.072, 5.148, 16.305], [7.164, 2.902, 13.612], [2.346, 8.026, 15.584], [2.967, 6.456, 9.577], [0.903, 10.665, 13.891], [1.007, 2.034, 14.854], [7.297, 0.005, 14.737], [1.846, 4.732, 19.739], [0.567, 4.68, 13.286], [9.724, 0.568, 13.124], [3.606, 3.359, 14.731], [8.642, 5.579, 14.424], [4.685, 7.124, 12.617], [0.143, 2.376, 16.382], [5.139, 1.276, 15.68], [5.245, 0.165, 13.264]]}, "run_times": ["melt and quench of 2 cells with the learned potential PET-MAD, 64 runs (159 atoms): 2,963 to 5,869 s each on 4 vCPUs (AMD EPYC, Intel Xeon).", "r²SCAN relaxation, 126 runs (159 atoms): 98 to 1,283 s each on 16 vCPUs (AMD EPYC, Intel Xeon).", "HSE06 single point, 4 runs (159 atoms): 597 to 708 s each on 16 vCPUs (AMD EPYC)."]}